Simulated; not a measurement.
{"formula": "Ni2RhInB", "space_group": "P4/mmm", "property": "electric field gradients and quadrupole couplings", "method": {"name": "r²SCAN", "program": "our DFT code", "known_error": "In our tests on 74 crystals, 83 quadrupole couplings of various elements lay typically 10% from the measured ones, and within 25% four times in five, though small ones can be far off."}, "notes": ["The gradients are for atoms at rest. Vzz is the tensor's principal value of largest size. A coupling is the size of eQVzz/h, for the isotope's tabulated quadrupole moment Q (Stone, IAEA, INDC(NDS)-0833, 2021).", "Spin–orbit coupling is left out, which can move the gradients at and beside In. In our tests it moved some heavy elements' by next to nothing, and Bi's in Bi₂Se₃ by over half.", "The gradient at Ni is less sure than the known error says. In our repeats of gradients over 0.3 × 10²¹ V/m² that passed our other checks, our DFT code's and VASP's sizes differed by over a quarter at 17 of 48 sites of Ni and 12 of 44 of Ir, against 4% of all others."], "caution": "Some of these results are doubtful; see the notes after them.", "values": {"sites": {"Ni": {"Vzz_1e21_V_per_m2": -1.21, "asymmetry": 0.76, "isotope": "61Ni", "quadrupole_coupling_size_MHz": 4.73, "highest_NQR_line_MHz": 2.58}, "Rh": {"Vzz_1e21_V_per_m2": -2.29, "asymmetry": 0.0}, "In": {"Vzz_1e21_V_per_m2": 6.08, "asymmetry": 0.0, "Vzz_axis": "along c", "isotope": "115In", "quadrupole_coupling_size_MHz": 113, "highest_NQR_line_MHz": 18.9}, "B": {"Vzz_1e21_V_per_m2": -0.1, "asymmetry": 0.0, "isotope": "11B", "quadrupole_coupling_size_MHz": 0.1, "highest_NQR_line_MHz": 0.05}}}, "structure": {"cell": {"a": 3.916, "c": 4.053}, "sites": [["Ni", "2e", 0, 0.5, 0.5], ["Rh", "1a", 0, 0, 0], ["In", "1c", 0.5, 0.5, 0], ["B", "1b", 0, 0, 0.5]], "relaxed_in": "r²SCAN", "starting_structure": "a calculated one from the Alexandria database"}, "ground_state": {"method": "r²SCAN", "program": "our DFT code", "energy_above_hull_meV_per_atom": 91, "magnetic_order": "none"}, "notes_on_the_results": {"notes": ["By Löwdin's projections, In's p orbital along the axis of Vzz holds 0.75 electrons, and the two across it 0.76 each on average. These counts move charge from anions to cations, so they compare only between sites with like neighbours, and to about 0.03 electron. In our tests an imbalance of under 0.2 electron followed the gradient poorly.", "At Ni, Rh and B, a coarser mesh of k-points may change the gradient by up to a quarter, or by 0.04 × 10²¹ V/m² where it is small."]}, "run_times": {"this_property": ["Our DFT code, r²SCAN single point with electric field gradients, 2 runs (5 atoms): 21 s (2,816 k-points) and 35 s (6,300 k-points) on 4 vCPUs (AMD EPYC).", "Our DFT code, r²SCAN single point (5 atoms, 1,372 k-points): 17 s on 4 vCPUs (AMD EPYC).", "Together these used 4.9 vCPU-minutes."]}}